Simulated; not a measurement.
{"formula": "Y2ZnTiO6", "space_group": "R3", "property": "effective masses", "method": {"name": "r²SCAN without spin–orbit coupling or phonons, as the bare bands' conductivity masses, averaged over each edge's carriers at 300 K", "program": "The DFT code and BoltzTraP2 26.3.1"}, "notes": ["A carrier's mass is the harmonic mean over directions.", "The distance to the next band is the least at one k-point, among the states within 0.1 eV of the edge.", "Coordinates of k are in the reciprocal axes of the conventional cell.", "The remaining notes are on the crystal's structure and ground state.", "In a wide-gap oxide of Ti, V, Nb, Ta, Mo or W, the gap in r²SCAN is typically 0 to 15% below the measured edge of absorption, by our tests."], "caution": "Some of these results are doubtful; see the notes after them.", "values": {"electron_mass_mₑ": 4.6, "electron_masses_by_direction_mₑ": {"in the ab plane": 5.3, "along c": 3.8}, "electron_density_of_states_mass_mₑ": 9.2, "effective_density_of_conduction_states_at_300_K_per_cm3": 7e+20, "conduction_bottom_at": "zone-boundary point k = (0, 0.5, 1)", "distance_to_the_next_conduction_band_eV": 0.12, "hole_mass_mₑ": 3.3, "hole_masses_by_direction_mₑ": {"in the ab plane": 3.6, "along c": 2.8}, "hole_density_of_states_mass_mₑ": 9.5, "effective_density_of_valence_states_at_300_K_per_cm3": 7.3e+20, "valence_top_at": "zone-boundary point k = (0.5, 0, 0.5)", "distance_to_the_next_valence_band_eV": 0.1}, "structure": {"cell": {"a": 5.457, "c": 13.905}, "sites": [["Y", "3a", 0, 0, 0], ["Y", "3a", 0, 0, 0.5003], ["Zn", "3a", 0, 0, 0.2301], ["Ti", "3a", 0, 0, 0.7218], ["O", "9b", 0.0012, 0.3974, 0.4528], ["O", "9b", 0.0718, 0.7078, 0.2906]], "relaxed_in": "r²SCAN", "starting_structure": "a calculated one from the Alexandria database"}, "ground_state": {"method": "r²SCAN", "program": "dft", "energy_above_hull_meV_per_atom": 67, "magnetic_order": "none"}, "notes_on_the_results": {"on_the_method": {"known_error": "We have no test on bands as narrow as its electrons' and holes', whose masses depend strongly on the functional, and whose real carriers often hop as small polarons."}}, "run_times": {"this_property": ["r²SCAN single point with band energies, 2 runs (10 atoms, 98 k-points): 6 s (bands at 1 k-point) and 15 s (bands at 74 k-points) on 4 vCPUs (AMD EPYC).", "r²SCAN single point with band energies, 4 runs (10 atoms, 98 k-points): from 10 s (bands at 301 k-points) to 14 s (bands at 320 k-points) on 16 vCPUs (AMD EPYC), summing to 47 s.", "BoltzTraP2, band interpolation and Boltzmann transport (10 atoms, 6 bands, 598 irreducible k-points): 19 s on 4 vCPUs (AMD EPYC).", "Together these used 15 vCPU-minutes."]}}